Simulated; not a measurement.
{"formula": "TiO2", "space_group": "Pnma", "property": "refractive index and optical absorption", "method": {"name": "r²SCAN by independent particles, moved to HSE06's gap, without excitons, local fields, phonons or spin–orbit coupling", "program": "dft", "known_error": "In our tests on 54 crystals with direct gaps over 1.2 eV, it missed the refractive index measured below the gap by 3% on average, while Abbe numbers were about a quarter too high, and absorption near the edge was often only half the measured."}, "notes": ["The onsets share the error of HSE06's gap. In our tests on 35 oxides of early transition metals to which it gave over 4 eV, HSE06's gap was always wider than the measured one, mostly an edge of absorption, by 1.0 eV on average.", "Coordinates of k are in the reciprocal axes of the conventional cell.", "The remaining notes are on the crystal's structure and ground state.", "A real form can lie above another if it is made at high pressure or temperature. DFT can also misrank two forms, as r²SCAN puts rutile above anatase, and hcp Co above bcc.", "The gap in r²SCAN is typically 20 to 30% too narrow, by our tests."], "structure": {"cell": {"a": 9.402, "b": 2.96, "c": 4.887}, "sites": [["Ti", "4c", 0.1365, 0.25, 0.0867], ["O", "4c", 0.2648, 0.25, 0.3785], ["O", "4c", 0.4736, 0.25, 0.7074]], "relaxed_in": "r²SCAN", "starting_structure": "a measured one from the Crystallography Open Database"}, "values": {"refractive_index_at_long_wavelengths": 2.28, "electronic_permittivity": 5.18, "refractive_index_at_589_nm": 2.36, "refractive_index_at_589_nm_by_polarisation": {"along a": 2.34, "along b": 2.51, "along c": 2.23}, "birefringence_at_long_wavelengths": 0.257, "birefringence_at_589_nm": 0.281, "abbe_number": 20, "onset_of_direct_absorption_at_1_per_μm_eV": 4.28, "onset_above_band_gap_eV": 0.14, "onset_of_direct_absorption_at_10_per_μm_eV": 4.55, "direct_absorption_at_589_nm_per_μm": 0, "efficiency_of_an_ideal_solar_cell_0.5_μm_thick_by_direct_absorption_percent": 0.0}, "measured": ["Measured on TiO2 (P42/mnm): electronic permittivity 6.34 (average over crystal directions).", "Measured on TiO2 (rutile, P42/mnm): electronic permittivity 7 (single crystal, direction not clearly stated).", "Measured on TiO2 (rutile, P42/mnm): electronic permittivity 7.37 (weighted mean over directions).", "Measured on TiO2 (phase not stated): refractive index 2.9 (at 488 nm, 298 K).", "Measured on TiO2 (rutile, P42/mnm): refractive index 2.61 (at 589 nm, in the basal plane).", "Measured on TiO2 (rutile, P42/mnm): refractive index 2.5 (at 266 nm, along c, 298 K, bulk).", "Measured on TiO2 (anatase, I41/amd): refractive index 2.52 (mean index).", "Measured on TiO2 (tetragonal): refractive index 2.616 (single crystal, at 589 nm, in the basal plane).", "Measured on TiO2 (rutile, P42/mnm): refractive index 2.616 (at 589.3 nm, in the basal plane, 293 K).", "Measured on TiO2 (rutile, P42/mnm): refractive index 2.903 (single crystal, at 589 nm, along c).", "Measured on TiO2 (rutile, P42/mnm): size of the birefringence 0.287 (visible).", "Measured on TiO2 (rutile, P42/mnm): size of the birefringence 0.28 (at 589 nm)."], "ground_state": {"method": "r²SCAN", "program": "dft", "energy_above_hull_meV_per_atom": 57, "magnetic_order": "none"}, "notes_on_the_results": {"notes": ["Every transition is moved up by 1.20 eV, which makes the least direct gap 4.28 eV, as in HSE06. The band gap in HSE06 is 4.14 eV, and without phonons nothing is absorbed between the two.", "The transition across r²SCAN's least direct gap, at a point near k = (0, 0.2, 0), is weak: its Kane energy 2|p|²/m is 0.50 eV, as a mean over polarisations (0.00 along a, 1.5 along b and 0.00 along c). The first transition at that point whose mean Kane energy is 1 eV or more lies 1.09 eV higher.", "Some polarisation reaches 1 per μm at 4.28 eV, and at 4.45 eV all of them do, a spread of 0.18 eV. By axis, it is first reached at 4.45 eV along a, 4.28 eV along b and 4.28 eV along c.", "Up to 11 eV, the mean ε₂, smoothed, has peaks of 8.7 at 5.5 eV and 7.8 at 9.2 eV.", "The remaining notes are on the crystal's structure and ground state.", "The crystal lies 57 meV per atom above another structure of this formula, a measured one (COD 7206075) in space group I4_1/amd."]}, "run_times": {"this_property": ["HSE06 single point with band energies (12 atoms, 64 k-points, bands at 2 k-points): 20 s on 16 vCPUs (AMD EPYC).", "r²SCAN single point with independent-particle optics, 2 runs (12 atoms, 112 k-points): 7 s (1 k-point for the optics, 39 empty bands) and 2.3 min (52 empty bands) on 4 vCPUs (AMD EPYC).", "Together these used 15 vCPU-minutes."]}}